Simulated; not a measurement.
{"formula": "Bi2CuZrS5", "space_group": "Cmc2_1", "property": "Bader charges", "method": {"name": "r²SCAN+rVV10, with Bader's analysis of the density", "program": "our DFT code", "known_error": "In our tests on over 100 crystals, our DFT code's and VASP's mean charges of an element differed by 0.01 e in the median, and by about 0.3 e at most, in perchlorates, where our DFT code's match a calculation with all the electrons."}, "notes": ["Sites are numbered by element in the order of the structure's list, and are given only where an element's atoms differ by 0.05 e or more.", "A Bader charge is not an oxidation state: in a salt it's usually smaller, and in an alloy it also counts how the atoms share the space.", "Our own script averages the atoms' charges, and gives any maximum of the density on a bond between two like atoms of a non-metal or metalloid to those atoms.", "Electrons between the atoms, as in an electride, count as an atom's unless the density has a maximum there.", "The values leave out spin–orbit coupling."], "structure": {"cell": {"a": 3.686, "b": 16.556, "c": 12.742}, "sites": [["Bi", "4a", 0, 0.1124, 0], ["Bi", "4a", 0, 0.1222, 0.3387], ["Cu", "4a", 0, 0.4376, 0.2126], ["Zr", "4a", 0, 0.1869, 0.6339], ["S", "4a", 0, 0.0395, 0.6095], ["S", "4a", 0, 0.2812, 0.9924], ["S", "4a", 0, 0.3069, 0.2711], ["S", "4a", 0, 0.3527, 0.6531], ["S", "4a", 0, 0.4919, 0.8663]], "relaxed_in": "r²SCAN+rVV10", "starting_structure": "a calculated one from the Alexandria database"}, "values": {"mean_charges_e": {"Bi": 1.18, "Cu": 0.49, "Zr": 2.1, "S": -0.99}, "charges_of_unlike_sites_e": {"S1": -0.97, "S2": -1.1, "S3": -1.07, "S4": -0.94, "S5": -0.86}, "mean_basin_volumes_Å3": {"Bi": 23.5, "Cu": 12.7, "Zr": 12.6, "S": 24.4}}, "ground_state": {"method": "r²SCAN+rVV10", "program": "our DFT code", "energy_above_hull_meV_per_atom": 65, "magnetic_order": "none"}, "run_times": {"this_property": ["Our DFT code, r²SCAN+rVV10 single point with Bader charges (18 atoms, 240 k-points): 41 s on 16 vCPUs (AMD EPYC)."]}}